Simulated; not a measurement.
{"formula": "LaCuOS", "space_group": "P4/nmm", "property": "quasiparticle band gap", "method": {"name": "G₀W₀ from r²SCAN with the DFT code's correction for the incomplete basis and the self-energy's off-diagonal terms, without phonons or spin–orbit coupling, but for the values that name the coupling", "program": "The DFT code, with the basis correction and the off-diagonal terms from", "known_error": "In our tests on 40 compounds of Cu, G₀W₀ from r²SCAN with the basis correction and the self-energy's diagonal alone missed 26 measured band gaps by 0.3 eV on average (by 14% in the median) and by 0.8 at worst, and was too wide in 6 and too narrow in 20. It lay from 0.19 eV below to 0.78 eV above the 14 measured optical gaps, which excitons can lower, and differed from them by 7% in the median. Spin–orbit coupling was included in those tests."}, "notes": ["For the gap with spin–orbit coupling, each band edge is moved as the coupling moves it in r²SCAN.", "Excitons absorb light below this gap: by some tens of meV in a covalent semiconductor, by up to several tenths of an eV in an oxide, and by 1 to 4 eV where molecular ions or separate groups, such as NO₂⁻ or VO₄³⁻, hold them."], "structure": {"origin_choice": 2, "cell": {"a": 3.98, "c": 8.536}, "sites": [["La", "2c", 0.25, 0.25, 0.3515], ["Cu", "2a", 0.75, 0.25, 0], ["O", "2b", 0.75, 0.25, 0.5], ["S", "2c", 0.25, 0.25, 0.8419]], "relaxed_in": "r²SCAN", "starting_structure": "a measured one from the Crystallography Open Database"}, "values": {"band_gap_eV": 3.09, "gap_type": "direct", "valence_top_at": "Γ", "conduction_bottom_at": "Γ", "least_direct_gap_eV": 3.09, "numerical_error_eV": 0.25, "quasiparticle_weight_at_valence_top": 0.73, "quasiparticle_weight_at_conduction_bottom": null, "gap_between_the_same_states_in_r²SCAN_eV": null, "gap_between_the_same_states_with_bare_exchange_eV": null, "band_gap_with_spin_orbit_eV": 3.09, "least_direct_gap_with_spin_orbit_eV": 3.09}, "measured": ["The measured band gap is 3.21 eV, as the free exciton's emission peak, at 300 K, by photoluminescence, on an epitaxial film, taken here to be of the form with space group P4/nmm (Hiramatsu et al., Journal of Applied Physics, 2003).", "A measured gap includes the effects of vibrations and of spin–orbit coupling, which usually narrow it, and an optical one is lower again by the exciton's binding. Where the gap is indirect, a value that isn't said to be direct or indirect may be the lowest direct gap.", "Measured: band gap 3.1 eV (ZrCuSiAs type, direct).", "Measured: band gap 3.1 eV (ZrCuSiAs type).", "Measured: band gap 3.14 eV (tetragonal, direct).", "Measured: optical gap 3.1 eV (reflectivity)."], "ground_state": {"method": "r²SCAN", "program": "dft", "energy_above_hull_meV_per_atom": 0, "band_gap_eV": 1.93, "magnetic_order": "none"}, "notes_on_the_results": {"notes": ["On 72 k-points, with the screening and the empty bands cut off at 100 eV, G₀W₀'s gap is an unconverged 2.71 eV between the two states that form the edges with the basis correction, but before the bands mix. Extrapolating the mesh, from 16 and 72 points, changes that by 0.00 eV. The DFT code's own correction for the incomplete basis, taken from two further runs on that finer mesh, one without it and one with it and with the program's own choice of bands and screening cutoff, changes it by +0.47 eV. The self-energy's off-diagonal terms, which let the bands mix, are from one more run on that mesh, with more bands, and change the gap by −0.08 eV. The numerical error is about ±0.25 eV, mostly from the basis. The basis's share of that error isn't measured for this crystal, but is taken as 40% of the correction, and at least 0.25 eV. That of the mixing is taken as 1% of the gap.", "r²SCAN can mix the empty f levels of La with the d levels, which the off-diagonal terms can undo.", "The off-diagonal terms bring another state to the conduction bottom, so its weight Z and the gaps between the same states aren't given.", "The compact d and f levels of Cu and La converge very slowly with the basis in GW, so where they form a band edge, the gap rests on the DFT code's correction for that basis, and may be off by a few tenths of an eV.", "Spin–orbit coupling changes r²SCAN's gap by under 0.02 eV.", "The quasiparticle equation is linearised, but for the off-diagonal terms' effect, which is the difference between its roots with and without them. The weights Z are from the runs without the basis correction.", "The DFT code gives the quasiparticle levels and their correction for the basis, and our own scripts extrapolate them in k-points and interpolate them onto a denser mesh of k-points."]}, "run_times": {"this_property": ["G₀W₀@r²SCAN quasiparticle energies with their ground state, 2 runs (8 atoms, 349 bands, 100 eV screening cutoff): 15 s (16 k-points) and 76 s (72 k-points) on 4 vCPUs (Intel Xeon).", "r²SCAN single point with band energies (8 atoms, 64 k-points, bands at 14 k-points): 10 s on 4 vCPUs (Intel Xeon).", "G₀W₀@r²SCAN quasiparticle energies without the basis correction, with their ground state (8 atoms, 72 k-points, 349 bands, 100 eV screening cutoff): 45 s on 4 vCPUs (Intel Xeon).", "G₀W₀@r²SCAN quasiparticle energies with the basis correction, with their ground state (8 atoms, 72 k-points, 256 bands, 100 eV screening cutoff): 51 s on 4 vCPUs (Intel Xeon).", "G₀W₀@r²SCAN quasiparticle energies with the basis correction and off-diagonal terms, with their ground state (8 atoms, 72 k-points, 316 bands, 100 eV screening cutoff): 7.2 min on 4 vCPUs (Intel Xeon).", "r²SCAN+SOC single point with band energies (8 atoms, 64 k-points, with a search for the band edges over many further k-points): 6 s on 16 vCPUs (AMD EPYC).", "Together these used 43 vCPU-minutes."]}}